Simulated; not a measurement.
{"property": "capture of carriers at a defect's level", "host": "3C-SiC", "formula": "SiC", "space_group": "F-43m", "defect": "Co on a site of Si", "symbol": "Co_Si", "level": "(+1/0)", "series": ["Capture at the levels of Co_Si in 3C-SiC", "Capture at the (+1/0) level of Co_Si in 3C-SiC, alone and with a neighbouring defect", "Capture at the (+1/0) level of defects on a site of Si in 3C-SiC", "Capture at the (+1/0) level of Co on a group-IV site, in several hosts"], "method": "Every value is calculated by DFT, and not measured, in our plane-wave PAW DFT code. Each is under its method's name: the screened hybrid HSE06; DD-r²SCAN, which is r²SCAN with a share of 1/ε∞ = 0.153 of unscreened exact exchange; the middle-range hybrid HISS; or plain r²SCAN, whose gap is too narrow. The cell has 216 sites, on r²SCAN's lattice, with a shifted 2×2×2 k-mesh and smooth cutoffs centred on 390 eV (HSE06 and HISS) and 510 eV (DD-r²SCAN and r²SCAN). Each charge's start came from a search of many sites, shapes and spins in r²SCAN and HSE06. HSE06 relaxed those starts. To find two states that a downhill path joins, one charge's structure is then given the other charge and relaxed. Each method relaxed both states at those spins, and followed each along the line through the minima, with closed shells kept unpolarised. Lower electronic states were searched for at both minima's structures, and not at the other points. The points take a looser SCF tolerance than the default, which moved a test's energy by under 0.2 meV. Where the carrier leaves its orbital on the defect, the difference of the two curves is extended as a straight line. Levels have Kumagai and Oba's correction (Phys. Rev. B 89, 195205), and count from that method's own band edges. The ions beyond the cell are added, as a second vibration that a point charge displaces, to the relaxation energies, Huang–Rhys factors, light, barriers and cross-sections. Cross-sections follow Alkauskas, Yan and Van de Walle (Phys. Rev. B 90, 075202), on each method's anharmonic curves. All take HSE06's electron–phonon coupling with the bands within 26 meV of the edge, uncorrected for the cell's charge, and a point charge's Sommerfeld factor at HSE06's harmonic mean mass. That analysis is by our own code. There is no spin–orbit coupling, dispersion term, vibrational entropy or narrowing of the gap by vibrations.", "lab_check": {"result": "This kind missed most of the marks that were set before it was compared with measurements. Only its levels passed. The figures are HSE06's, mostly for Si, Ge and GaN, and no gate oxide or silicon nitride was checked.", "levels": "Passed in HSE06 and DD-r²SCAN, and missed in the other two. 55 of 57 were found, and missed by 0.13 eV on average (10% of the gap), and by up to 0.67. DD-r²SCAN's missed by 0.13, HISS's by 0.18 and r²SCAN's by 0.28. Differences within a host missed by 0.14 eV, which is 90% of their mean size, though those over 0.2 eV had the right sign in 93% of pairs. The only three in oxides (Ga₂O₃ and ZnO) were all about 0.4 eV too shallow (34 to 71% of their depth). HSE06's gaps of GaN and AlN are 8% too narrow, and the other hybrids' 5 to 16% too wide. Oxides' gaps may be further off.", "relaxation_energies": "Missed. 20 were too large by 0.17 eV on average (53% of the measured mean), as an offset and not a factor, and the other hybrids' were larger still. In GaN about 0.07 eV of that comes from how the measured ones are defined. Changes within a host were good to 28%, and those over 0.1 eV had the right sign in 96% of pairs. Ten phonon energies were 37% too low, largely as they leave out the ions beyond the cell.", "light": "Missed. All 16 energies were too low, by 0.45 eV on average (17%; DD-r²SCAN's missed by 12% and HISS's by 11%) and by up to 1.3 in ZnO, though changes over 0.2 eV within a host all had the right sign. Ten widths in GaN were within 11% on average, but their order was unreliable.", "cross_sections": "Missed badly. 30 of 44 got a value. The 16 that release under three times their relaxation energy were off by a median factor of 10, and by up to 10⁵. The other 14 were off by a median factor of about 6,000, and by up to 10¹⁰ or more, nearly all too low, as were all 7 at attractive centres.", "barriers": "Missed. The cross-sections' own had a value for only 11, which missed by 0.02 eV on average, or as much as their size. Of the 16 classical barriers on the curves, 8 were under 0.1 eV, and the rest were 0.12 to 2.3 eV. So a high barrier or a small cross-section here doesn't show that the real capture is slow."}, "known_error": "A random sample, of 69 levels of 25 defects, was repeated in HSE06 in a cell about twice as large, at one k-point. In gaps over 2 eV the levels moved by 0.3% of the gap on average, the relaxation energies by 1.5% of their mean and the barriers by 5% of theirs. In narrower gaps those were 1.3%, 7% and 27%, the last mostly in a few cases. Cross-sections typically moved under twofold, but at worst by over 10⁵ (in Ge). By the later, fuller set of those repeats, about one in nine distances between the minima, and one in seven Huang–Rhys factors, moved by 10% or more. Searching 26 crossings in all coordinates changed their barriers by about 20% of their mean, and lowered 5 by over 0.1 eV. In a small cell, VASP's HSE06 repeated 172 sums of the two relaxation energies to 0.3% of their mean in the wider gaps, and to 0.5% in the narrower. In one more it ended in another electronic state, and was 55% higher. A barrier that rests on an extended curve is rough. Searching 47 defects again, with three times the random moves, found a state that was over 0.1 eV lower at 5 of their 154 stable charges (3%), all in oxides.", "definitions": "Q is the mass-weighted distance along the straight line from the higher charge's minimum (x = 0) to the lower's (x = 1). A charge's relaxation energy is its energy at the other's structure above its own minimum. Its phonon energy is from the cell's curvature along Q about that minimum, and its Huang–Rhys factor counts the phonons in its relaxation. A barrier on the curves is the least classical energy at which the two states meet, with the carrier at its band's edge. Tunnelling or a crossing off the line can make a real activation energy far lower, and a repulsive centre's field adds to it. Marcus's is (released − λ)²/4λ, for the mean relaxation energy λ, where the two are within twofold. A capture is inverted if it releases more than the final charge's relaxation energy. Light's energies are vertical ones, between the level and that band's edge. They're given where they lie in the gap and both charges keep the carrier on the defect, and don't show that it glows. A width is at half height, for a Gaussian. It takes one vibration along the line for all those in the cell, and so is narrower than they would give wherever soft and stiff ones both take part. A cross-section is for direct capture by many phonons alone, into one final structure, and is the coefficient over √(3kT/m), with the density-of-states mass. It leaves out capture through excited or hydrogen-like states, other vibrations, Auger capture and light, so a real one can be far larger. The carrier is taken to be in its band, though many oxides trap holes by themselves. A host's atom between the sites, with an empty site beside it, has sometimes just swung aside by about 1 Å, with its bonds whole. A small v is a vacancy.", "notes_with_values_in_HSE06_unless_they_name_another_method": ["Some of these results are doubtful; see the notes after them."], "band_gap_eV": {"HSE06": 2.23, "DD-r²SCAN": 2.6, "HISS": 2.75, "r²SCAN": 1.72}, "level_above_valence_band_eV": {"HSE06": 0.97, "DD-r²SCAN": 1.09, "HISS": 0.98, "r²SCAN": 0.92}, "distance_between_the_minima_u½Å": {"HSE06": 0.84, "DD-r²SCAN": 0.83, "HISS": 0.77, "r²SCAN": 0.74}, "longest_move_of_an_atom_Å": {"HSE06": 0.11, "DD-r²SCAN": 0.11, "HISS": 0.06, "r²SCAN": 0.08}, "part_of_each_relaxation_energy_from_ions_beyond_the_cell_eV": 0.08, "states": [{"charge": 1, "net_spin_μB": 0, "structure_in_HSE06": "One Co lies on a 4-fold site of Si, with 4 C at 1.87 Å.", "relaxation_energy_eV": {"HSE06": 0.42, "DD-r²SCAN": 0.43, "HISS": 0.3, "r²SCAN": 0.29}, "phonon_energy_meV": {"HSE06": 64, "DD-r²SCAN": 65, "HISS": 56, "r²SCAN": 57}, "Huang_Rhys_factor": {"HSE06": 6.0, "DD-r²SCAN": 6.0, "HISS": 4.7, "r²SCAN": 4.4}}, {"charge": 0, "net_spin_μB": 1, "structure_in_HSE06": "One Co lies on a 4-fold site of Si, with 4 C at 1.93 to 1.94 Å.", "relaxation_energy_eV": {"HSE06": 0.41, "DD-r²SCAN": 0.41, "HISS": 0.32, "r²SCAN": 0.31}, "phonon_energy_meV": {"HSE06": 62, "DD-r²SCAN": 62, "HISS": 60, "r²SCAN": 59}, "Huang_Rhys_factor": {"HSE06": 6.0, "DD-r²SCAN": 6.0, "HISS": 4.7, "r²SCAN": 4.5}}], "electron_capture": {"reaction": "Co_Si(+1) + e⁻ → Co_Si(0)", "centre": "attractive", "energy_released_eV": {"HSE06": 1.26, "DD-r²SCAN": 1.51, "HISS": 1.77, "r²SCAN": 0.81}, "barrier_rests_on_an_extended_curve_in": "HSE06, DD-r²SCAN, HISS and r²SCAN", "Marcus's_barrier_eV": {"HSE06": 0.43, "DD-r²SCAN": 0.71, "HISS": 1.69, "r²SCAN": 0.22}, "emitted_light_eV": {"HSE06": 0.85, "DD-r²SCAN": 1.1, "HISS": 1.45, "r²SCAN": 0.5}, "its_width_at_0_K_eV": {"HSE06": 0.41, "DD-r²SCAN": 0.41, "HISS": 0.37, "r²SCAN": 0.36}, "absorbed_light_that_frees_the_carrier_eV": {"HSE06": 1.68, "DD-r²SCAN": 1.93, "HISS": 2.08, "r²SCAN": 1.1}, "doubts_on_the_cross_section": "In HSE06 the capture releases over three times its relaxation energy, where one vibration gives far too little, and other routes usually take over. An attractive centre often captures much faster through its hydrogen-like states.", "direct_multiphonon_cross_section_at_300_K_cm²": {"HSE06": 3.4e-17, "DD-r²SCAN": 1e-18, "HISS": 4e-22, "r²SCAN": 8.9e-16}, "its_range_among_the_hybrids_in_decades": 4.9, "in_HSE06": {"coupling_eV_per_u½Å": 0.035, "coupling_taken_at": "Co_Si(0)", "Sommerfeld_factor_at_300_K": 8.8, "coefficient_at_300_K_cm³_per_s": 7.1e-10, "cross_section_cm²": {"150 K": 4.5e-17, "450 K": 4.3e-17}, "its_activation_energy_near_300_K_eV": 0.0}}, "hole_capture": {"reaction": "Co_Si(0) + h⁺ → Co_Si(+1)", "centre": "neutral", "energy_released_eV": {"HSE06": 0.97, "DD-r²SCAN": 1.09, "HISS": 0.98, "r²SCAN": 0.92}, "Marcus's_barrier_eV": {"HSE06": 0.19, "DD-r²SCAN": 0.27, "HISS": 0.36, "r²SCAN": 0.32}, "emitted_light_eV": {"HSE06": 0.55, "DD-r²SCAN": 0.67, "HISS": 0.68, "r²SCAN": 0.63}, "its_width_at_0_K_eV": {"HSE06": 0.42, "DD-r²SCAN": 0.42, "HISS": 0.35, "r²SCAN": 0.34}, "absorbed_light_that_frees_the_carrier_eV": {"HSE06": 1.38, "DD-r²SCAN": 1.51, "HISS": 1.3, "r²SCAN": 1.22}, "direct_multiphonon_cross_section_at_300_K_cm²": {"HSE06": 6.6e-17, "DD-r²SCAN": 2.1e-17, "HISS": 4.5e-18, "r²SCAN": 7.8e-18}, "its_range_among_the_hybrids_in_decades": 1.2, "in_HSE06": {"coupling_eV_per_u½Å": 0.016, "coupling_taken_at": "Co_Si(+1)", "Sommerfeld_factor_at_300_K": 1.0, "coefficient_at_300_K_cm³_per_s": 5.9e-10, "cross_section_cm²": {"150 K": 7.2e-17, "450 K": 7.9e-17}, "its_activation_energy_near_300_K_eV": 0.01}}, "agreement_between_methods": {"the_level_lies": {"in the gap's lower half": "HSE06, DD-r²SCAN and HISS", "in the gap's upper half": "r²SCAN"}, "the_lower_barrier_on_the_curves_is": {"the hole's": "HSE06, DD-r²SCAN and HISS", "the electron's": "r²SCAN"}, "the_electron's_capture_is": {"inverted": "HSE06, DD-r²SCAN, HISS and r²SCAN"}, "the_hole's_capture_is": {"inverted": "HSE06, DD-r²SCAN, HISS and r²SCAN"}, "range_of_λ_among_the_hybrids_as_percent_of_its_mean": 28}, "atoms_in_HSE06": {"orbital_that_takes_the_carrier": "By Löwdin's projections at x = 0.5 and one k-point, which can make like atoms differ, it has 40% on Co1 (mostly d) and 27% on C1 (mostly p), and 2% on the half of the atoms that is furthest from the defect.", "bonds_and_near_distances_that_change_most_Å_from_+1_to_0": ["C1–Co1 1.869 → 1.938", "C4–Co1 1.869 → 1.930", "C2–Co1 1.869 → 1.930", "C3–Co1 1.869 → 1.930", "Si2–C1 1.915 → 1.857", "Si1–C1 1.915 → 1.857"], "columns": "atom | place at x = 0, in Å from the defect's middle | move to x = 1, in Å | moments at x = 0 and 1, in μB | Bader charges likewise", "nearest_atoms": ["Co1 | 0.00 0.00 0.00 | -0.02 -0.02 0.02 | 0.00 1.35 | 0.81 0.88", "C1 | -1.08 -1.08 1.08 | -0.06 -0.06 0.06 | 0.00 0.07 | -2.20 -2.55", "C2 | 1.08 -1.08 -1.08 | 0.04 0.00 -0.04 | 0.00 -0.12 | -2.20 -2.32", "C3 | 1.08 1.08 1.08 | 0.04 0.04 0.00 | 0.00 -0.12 | -2.20 -2.32", "C4 | -1.08 1.08 -1.08 | 0.00 0.04 -0.04 | 0.00 -0.12 | -2.20 -2.32", "Si1 | -2.19 0.03 2.19 | 0.00 -0.04 0.00 | 0.00 0.01 | 2.84 2.86", "Si2 | -2.19 -2.19 -0.03 | 0.00 0.00 0.04 | 0.00 0.01 | 2.84 2.86"]}, "curves_in_HSE06": {"columns": "x | Q in u½Å | the cell's energy in eV above its own minimum, of Co_Si(+1) | of Co_Si(0). Brackets mark a point that the curve leaves out, as one charge's electrons are changing their state there or before it, and a dash one that wasn't obtained.", "points": ["-2.66 | -2.23 | 2.606 | –", "-1.97 | -1.65 | 1.406 | –", "-1.30 | -1.09 | 0.606 | –", "-0.64 | -0.54 | 0.143 | (0.744)", "0.00 | 0.00 | 0.000 | 0.328", "0.25 | 0.21 | 0.022 | 0.183", "0.50 | 0.42 | 0.086 | 0.081", "0.75 | 0.63 | 0.192 | 0.020", "1.00 | 0.84 | 0.339 | 0.000", "1.66 | 1.39 | 0.920 | 0.138", "2.37 | 1.99 | 1.862 | 0.600", "3.09 | 2.60 | 3.132 | 1.404", "3.84 | 3.23 | 4.780 | 2.606"]}, "host_crystal": {"primitive_cell_Å": ["2.1783 -2.1783 0.0000", "-2.1783 0.0000 -2.1783", "2.1783 2.1783 0.0000"], "supercell_matrix": [[-3, 0, 3], [-3, 0, -3], [-3, -6, -3]], "nearest_image_Å": 13.1, "means_over_directions_in_r²SCAN": {"optical_permittivity": 6.55, "static_permittivity": 9.86, "mean_longitudinal_optical_phonon_meV": 121}, "masses_of_one_band_and_valley_in_HSE06": {"electron": {"density_of_states": 0.32, "harmonic_mean": 0.28}, "hole": {"density_of_states": 1.7, "harmonic_mean": 0.46}}}, "notes_on_the_results": {"notes_with_values_in_HSE06_unless_they_name_another_method": ["At the other charge's structure Co_Si(+1) has a lower electronic state than the one whose values are given: by 0.05 eV in HSE06 (net spin 0 μB) and 0.07 eV in DD-r²SCAN (net spin 0 μB)."]}, "run_times": ["HSE06 relaxation and search for lower electronic states in our DFT code, 3 runs (216 atoms): 66 to 83 s each on one H100.", "HSE06 in our DFT code: both charges' relaxations, the points of both curves, and the searches for lower electronic states (216 atoms): 430 s on one H100.", "HSE06 relaxation of the perfect supercell, and band edges in the primitive cell, in our DFT code (216 atoms): 14 s on one H200.", "HSE06 electron–phonon couplings with the band edges in our DFT code (216 atoms): 157 s on one H100.", "DD-r²SCAN in our DFT code: both charges' relaxations, the points of both curves, and the searches for lower electronic states (216 atoms): 1,138 s on one H100.", "DD-r²SCAN relaxation of the perfect supercell, and band edges in the primitive cell, in our DFT code (216 atoms): 21 s on one H100.", "HISS in our DFT code: both charges' relaxations, the points of both curves, and the searches for lower electronic states (216 atoms): 719 s on one H100.", "HISS relaxation of the perfect supercell, and band edges in the primitive cell, in our DFT code (216 atoms): 27 s on one H200.", "r²SCAN in our DFT code: both charges' relaxations, the points of both curves, and the searches for lower electronic states (216 atoms): 3,268 s on 32 vCPUs (AMD EPYC 9755).", "r²SCAN relaxation of the perfect supercell, and band edges in the primitive cell, in our DFT code (216 atoms): 54 s on 32 vCPUs (AMD EPYC 9755)."]}